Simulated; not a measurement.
{"material": "amorphous Ti₅₁Hf₂₆Nb₁₈Al₅", "nominal_atomic_percent": {"Al": 5.0, "Hf": 26.0, "Nb": 18.0, "Ti": 51.0}, "how_its_cells_were_made": "The learned potential PET-MAD-S 1.6 cooled 6 melts of about 100 atoms (starting temperature 2300 to 2600 K) at 28 to 250 K/ps, with its pressure corrected to DFT's, to 45% of their starting temperature, and then to 300 K in a few ps. VASP, in r²SCAN at one k-point, without spin, then relaxed each glass's atoms and volume at 0 K. So fast a quench leaves more disorder than a real glass has, and the composition may really crystallise or unmix.", "cell": "Number 4 of 6. One cell's values scatter about the glass's.", "atoms_in_the_cell": {"Al": 5, "Hf": 27, "Nb": 19, "Ti": 53}, "structure": {"method": "A learned potential's quench, relaxed in r²SCAN by VASP.", "cubic_cell_side_angstrom": 12.492, "positions_angstrom": {"Al": [[0.87, 10.58, 1.23], [10.14, 2.56, 7.63], [1.87, 1.52, 9.82], [11.39, 7.44, 9.9], [9.82, 4.13, 2.32]], "Hf": [[5.95, 12.37, 8.38], [8.81, 1.39, 2.65], [4.55, 4.74, 1.39], [8.1, 8.2, 6.42], [1.24, 6.0, 10.67], [3.87, 1.56, 1.17], [4.69, 2.69, 9.12], [5.95, 6.63, 7.81], [4.28, 11.1, 0.66], [10.21, 2.2, 12.4], [9.19, 11.74, 11.55], [12.25, 5.09, 3.69], [7.23, 6.31, 12.34], [3.54, 1.47, 4.18], [5.95, 1.52, 5.78], [10.15, 5.36, 11.68], [10.77, 7.41, 7.09], [10.51, 9.8, 1.52], [1.53, 12.14, 5.72], [7.42, 10.03, 1.04], [5.09, 7.37, 2.6], [7.83, 8.24, 3.41], [8.69, 6.89, 9.36], [10.55, 10.03, 9.04], [0.16, 4.85, 0.78], [8.69, 5.04, 7.04], [9.97, 6.92, 1.69]], "Nb": [[9.03, 3.32, 10.14], [11.14, 0.22, 4.07], [0.09, 10.4, 3.86], [0.68, 7.36, 5.31], [3.93, 10.3, 10.19], [1.05, 6.75, 7.88], [4.59, 5.91, 11.25], [3.05, 11.95, 8.25], [5.48, 10.15, 3.22], [11.79, 4.71, 6.41], [4.42, 11.47, 5.83], [0.75, 2.34, 4.79], [2.48, 6.59, 0.67], [6.54, 11.0, 11.06], [9.51, 6.04, 4.49], [4.35, 0.69, 11.02], [11.88, 2.4, 2.27], [12.4, 3.33, 10.82], [2.72, 8.81, 2.2]], "Ti": [[9.0, 0.14, 8.48], [7.2, 1.39, 10.43], [2.53, 6.26, 3.51], [6.74, 4.73, 9.8], [0.4, 11.71, 8.79], [7.83, 3.61, 4.64], [3.56, 5.34, 8.74], [5.36, 9.57, 7.82], [12.15, 7.83, 12.44], [7.36, 5.34, 2.46], [1.29, 0.56, 2.57], [7.02, 10.86, 5.92], [2.63, 9.28, 4.82], [5.53, 3.15, 11.78], [4.24, 4.21, 4.19], [5.13, 4.12, 6.68], [6.75, 0.57, 0.55], [8.74, 0.73, 5.64], [6.41, 8.19, 10.27], [5.02, 8.5, 12.37], [2.09, 3.42, 2.41], [7.91, 9.98, 8.84], [2.71, 9.16, 7.37], [7.41, 2.62, 7.92], [10.51, 2.81, 4.86], [6.11, 2.63, 2.68], [9.2, 8.71, 11.52], [0.33, 2.07, 7.57], [3.62, 6.64, 6.18], [9.75, 10.67, 6.3], [6.34, 5.95, 4.8], [1.03, 9.25, 9.59], [11.21, 4.85, 8.91], [3.46, 7.77, 9.61], [1.88, 11.7, 11.37], [11.24, 12.45, 1.22], [11.36, 1.04, 10.01], [2.78, 3.6, 11.66], [11.3, 0.2, 6.74], [5.37, 8.55, 5.28], [0.17, 7.93, 2.62], [8.77, 11.07, 3.61], [0.93, 1.58, 0.03], [2.26, 8.95, 11.93], [11.85, 10.69, 11.43], [1.5, 3.94, 8.57], [0.06, 9.74, 6.67], [10.58, 8.63, 4.39], [2.06, 4.54, 5.91], [3.1, 1.95, 6.94], [6.14, 0.03, 3.33], [2.97, 11.3, 3.3], [7.81, 3.39, 0.47]]}}, "density": {"method": "The volume that VASP's r²SCAN gave after the learned potential's quench.", "known_error": "Against 31 measured amorphous metals it was 3% high on average, and its root-mean-square error in a change was 9%.", "g_per_cm3": 7.88}, "resistivity": {"method": "Calculated by the Kubo–Greenwood formula, in r²SCAN without spin, by our plane-wave PAW DFT code, at 500 eV on a shifted 3×3×3 mesh. The formula's delta function is broadened to a half-width of 0.1 eV at 1/e of its height. The conductivity is averaged over the axes. The structure is VASP's relaxed one, with no thermal motion, so the temperature enters only by the Fermi function. Spin–orbit coupling, localisation beyond the cell, and a real sample's impurities, voids and surfaces are left out.", "known_error": "It narrowly missed our bar on 93 measured amorphous metals with under 40% of Mn, Fe and Co. It was about 10% low on average, and the root-mean-square error of the logarithm was 26% (32% among films), against 53% for one constant. By a split made afterwards, the 71 that are based on transition metals give 21% against 28%, with 83% of clearly different pairs in the right order, where our bar is 85%. All ten that measure over 300 µΩ cm came out at 0.4 to 0.7 of that. Only one of the 93 held nitrogen, and none was a boride or phosphide of an early transition metal.", "at_300_k_microohm_cm": 170.0, "at_other_broadenings_microohm_cm": {"0.05 eV": 175.0, "0.2 eV": 163.0, "0.4 eV": 151.0}, "notes_on_the_results": {"cautions": ["Among the checked alloys that were calculated at 100 to 200 µΩ cm, one constant did as well as this method (22%), so a small difference from another such alloy may not be real."]}}, "density_of_states": {"method": "Our sums over the same levels, in r²SCAN without spin, by our plane-wave PAW DFT code, each broadened by exp(−x²/s²) with s = 0.15 eV, and counting both spins.", "known_error": "It wasn't checked against measurements. A measured Sommerfeld coefficient is larger than the bare one, by the electrons' coupling to vibrations and spins.", "at_the_fermi_level_per_ev_and_atom": 1.1}, "run_times": ["r²SCAN ground state and Kubo–Greenwood sums in our DFT code (104 atoms): 543 s on 16 vCPUs (AMD EPYC)."]}